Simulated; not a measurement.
{"formula": "Ba2Ge2Te5", "space_group": "Pna2_1", "property": "surface energy and band edges", "of": {"face": "(0 0 1)", "terminations": ["half a plane of Te, with Te at 0.24 Å and Ge at 1.18 Å beneath it as cut", "half a plane of Te, with Te at 0.20 Å and Ge at 0.48 Å beneath it as cut"]}, "method": {"name": "r²SCAN+rVV10 on a slab, with HSE06 for the band edges that are marked so", "program": "dft", "known_error": "In our tests on ten faces, ionisation energies were on average 0.4 eV off in HSE06 and 0.8 in r²SCAN, and up to 1.1 and 1.7 too low (MgO), and seven faces' affinities 0.3 and 0.4 eV off on average, and up to 0.9 and 1.2; the surface energy is untested."}, "notes": ["The band edges given are the crystal's own.", "Broken Ge–Ge bonds may be left dangling, and a face that rebonds can have a far lower energy and other band edges.", "The surface stress is rough: in our test on one face of a metal, it went from 0.8 to 1.9 N/m with the mesh and the thickness.", "The cut leaves half of one plane on each side, and a face that ends in a whole plane can have very different values.", "The cut breaks 9.7 Ba–Te (3.50 to 3.68 Å), 1.6 Ge–Ge (2.47 Å) and 0.8 Ge–Te (2.61 Å) bonds per nm², for the two new faces together.", "The slab's two sides differ, so its energy and stress are their means, and any pair of numbers is in the order of the terminations.", "The slab is bare and stoichiometric. A learned potential (PET-OMat) chose its cut and starting positions, from which r²SCAN+rVV10 relaxed it, with its middle held. A reconstruction may have been missed.", "The values leave out spin–orbit coupling.", "The remaining notes are on the crystal's structure and ground state.", "Without spin–orbit coupling, a narrow gap in r²SCAN+rVV10 of a compound of Sb, Te, Hg or Tl can be too wide as well as too narrow."], "caution": "Some of these results are doubtful; see the notes after them.", "values": {"mean_surface_energy_J_per_m2": 0.6, "ionisation_energy_eV": [5.58, 5.55], "electron_affinity_eV": [4.61, 4.58], "ionisation_energy_hse06_eV": [5.83, 5.69], "electron_affinity_hse06_eV": [4.48, 4.34], "work_function_eV": [5.12, 5.09], "mean_tensile_surface_stress_averaged_over_directions_N_per_m": 0.4, "outer_atoms_move_out_from_slab_middle_A": [{"Te": -0.51}, {"Te": 0.03}]}, "structure": {"cell": {"a": 13.426, "b": 9.211, "c": 9.993}, "sites": [["Ba", "4a", 0.1658, 0.1044, 0], ["Ba", "4a", 0.181, 0.0613, 0.4829], ["Ge", "4a", 0.0223, 0.3213, 0.6901], ["Ge", "4a", 0.0634, 0.5246, 0.3563], ["Te", "4a", 0.0044, 0.9545, 0.2382], ["Te", "4a", 0.0551, 0.6774, 0.9483], ["Te", "4a", 0.0811, 0.7013, 0.5549], ["Te", "4a", 0.2116, 0.3766, 0.2624], ["Te", "4a", 0.2151, 0.3441, 0.7178]], "relaxed_in": "r²SCAN+rVV10", "starting_structure": "a calculated one from the Materials Project", "slab": {"atoms": 108, "thickness_A": 30.0, "surface_cell": {"a": 9.21, "b": 13.43, "gamma": 90.0}}}, "ground_state": {"method": "r²SCAN+rVV10", "program": "dft", "energy_above_hull_meV_per_atom": 0, "magnetic_order": "none"}, "notes_on_the_results": {"notes": ["Relaxing forms new Te–Te bonds of 2.78 Å.", "It moves Ge atoms by up to 1.2 Å, so the values are of a face that has rearranged, and may no longer end as it was cut.", "The slab has no gap, because its faces have states of their own or charge passes between them. Moments or a larger reconstruction could open a gap and lower the energy.", "HSE06 was run on a mesh that is coarse for a slab with no gap, so its band edges are less sure.", "Another cut of this face, which the learned potential puts about as low or lower, wasn't calculated to the end or failed a check."]}, "run_times": {"this_property": ["The learned potential PET-OMat, first guess at the structure, which DFT may not use (36 atoms): 12 s on 4 vCPUs (AMD EPYC).", "The learned potential PET-OMat, screening and relaxations of candidate slabs, 5 runs: from 60 s (at most 128 atoms, 1 face) to 5.3 min (at most 128 atoms, 13 faces) on 16 vCPUs, summing to 11 min.", "r²SCAN+rVV10 relaxation in a fixed cell, 11 runs (cell with vacuum): from 47 s (36 atoms, 4 k-points, 7 steps) to 16 min (108 atoms, 12 k-points, 9 steps) on 16 vCPUs, summing to 41 min.", "r²SCAN+rVV10 single point, 23 runs: from 15 s (36 atoms, 4 k-points, cell with vacuum) to 6.6 min (108 atoms, 30 k-points, cell with vacuum) on 16 vCPUs, summing to 39 min.", "r²SCAN+rVV10 single point, 2 runs (108 atoms, 30 k-points, cell with vacuum): 7.0 to 8.8 min each on 32 vCPUs (AMD EPYC).", "r²SCAN+rVV10 single point with band energies, 6 runs: from 12 s (36 atoms, 8 k-points, bands at 1 k-point) to 12 min (108 atoms, 6 k-points, bands at 12 k-points, cell with vacuum) on 16 vCPUs, summing to 30 min.", "HSE06 single point with band energies (36 atoms, 4 k-points, bands at 3 k-points): 50 s on 32 vCPUs (AMD EPYC).", "HSE06 single point, 5 runs (cell with vacuum): from 1.7 min (36 atoms, 4 k-points) to 17 min (72 atoms, 6 k-points) on 16 vCPUs, summing to 33 min.", "Together these used 50 vCPU-hours.", "These runs were for 6 cuts of its faces together."]}}